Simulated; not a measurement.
{"formula": "Zr3Se", "space_group": "I-4", "property": "plasma frequency and Fermi velocity", "method": {"name": "r²SCAN", "program": "The DFT code and BoltzTraP2 26.3.1", "known_error": "In our tests on 28 metals, its plasma frequencies missed the measured ones by 13% in the median and were mostly too high, most of all in the magnets Fe and FeSn, at 1.7 and 2.6 times the measured."}, "notes": ["BoltzTraP2 interpolated the bands from 1898 irreducible k-points. The sums over the Fermi surface are at 300 K, without spin–orbit coupling. The plasma frequency is Drude's, unscreened. All electrons are taken to have one mean free path λ, which isn't calculated. Correlations that make electrons heavier are left out."], "caution": "The crystal's structure or ground state is in some doubt; see the notes after the results.", "values": {"plasma_frequency_eV": 1.5, "rms_fermi_velocity_1e5_m_per_s": 1.59, "resistivity_times_mean_free_path_1e-16_ohm_m2": 38.4, "lowest_plasma_frequency_eV": 1.34, "highest_plasma_frequency_eV": 1.57, "resistivity_times_mean_free_path_along_best_axis_1e-16_ohm_m2": 36.0, "resistivity_times_mean_free_path_along_worst_axis_1e-16_ohm_m2": 44.5}, "structure": {"cell": {"a": 11.101, "c": 5.393}, "sites": [["Zr", "8g", 0.0228, 0.1374, 0.2281], ["Zr", "8g", 0.0844, 0.6041, 0.0242], ["Zr", "8g", 0.1807, 0.7171, 0.5022], ["Se", "8g", 0.0383, 0.2092, 0.7251]], "relaxed_in": "r²SCAN", "starting_structure": "a calculated one from the Alexandria database"}, "ground_state": {"method": "r²SCAN", "program": "dft", "energy_above_hull_meV_per_atom": 16, "magnetic_order": "none"}, "notes_on_the_results": {"notes": ["The plasma frequency is 1.57 eV in the ab plane and 1.34 along c, with a root mean square of 1.50. On their own k-mesh, these sums have 0.71 states per eV and atom at the Fermi level.", "The resistivity times λ is 36.0 × 10⁻¹⁶ Ω m² in the ab plane and 44.5 along c, with a harmonic mean of 38.4.", "The remaining notes are on the crystal's structure and ground state.", "Another structure of this formula, one from Alexandria in space group P4_2/n, lies 11 meV per atom below the crystal."]}, "run_times": {"this_property": ["r²SCAN single point with band energies, 10 runs (16 atoms, 160 k-points): from 23 s (bands at 50 k-points) to 2.7 min (bands at 949 k-points) on 16 vCPUs (AMD EPYC), summing to 15 min.", "BoltzTraP2, band interpolation and Boltzmann transport, 5 runs (16 atoms, 9 bands): from 3 s (50 irreducible k-points) to 23 s (1,898 irreducible k-points) on 4 vCPUs (AMD EPYC), summing to 38 s.", "Together these used 3.9 vCPU-hours."]}}